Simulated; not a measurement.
{"formula": "NpPt", "space_group": "Cmcm", "property": "magnetic ground state among collinear orders", "method": {"name": "r²SCAN", "program": "dft", "known_error": "On compounds of Ce, Yb and the actinides in our tests, it told rightly whether a magnet has a net moment or is an antiferromagnet in 29 of 41, and gave moments to 30 of 43 that have no magnetic order."}, "notes": ["The moments are spins alone, and a site's is that within a sphere whose radius is about 0.4 of its atom's shortest bond.", "The values with spin–orbit coupling rest on a further run, with no atom moved and the spins started along c. All the others leave it out.", "A partly filled 5f shell has several states in r²SCAN, and a calculation can end in one that is up to 0.1 eV per atom above the lowest, with another gap and another ranking of the magnetic orders. In our tests, r²SCAN's volumes for metals with moments on uranium, plutonium or americium ran from 6% too small to 15% too large.", "The moments on neptunium are the spins alone, without the orbital moment, which opposes the spin and is usually as large or larger. The real moments on neptunium, and their order, may be quite different, and in many such metals they vanish.", "DFT can miss strong correlation in the 5f bands of neptunium, so the real states at the Fermi level may be quite different.", "r²SCAN can give a metal moments that are too large, or that the real one lacks, and can choose the wrong order."], "caution": "Some of these results are doubtful; see the notes after them.", "structure": {"cell": {"a": 3.874, "b": 10.844, "c": 4.434}, "sites": [["Np", "4c", 0, 0.136, 0.25], ["Pt", "4c", 0, 0.4066, 0.25]], "relaxed_in": "r²SCAN", "starting_structure": "a calculated one from the Materials Project"}, "values": {"magnetic_order": "antiferromagnetic", "kind_of_order_is_decided_in_this_method": true, "net_moment_μB_per_formula_unit": 0.0, "site_moments_μB": {"Np": [3.62, -3.62]}, "with_spin_orbit": {"sizes_of_spin_moments_μB": {"Np": 3.43}}, "without_it_on_the_same_k_points": {"sizes_of_spin_moments_μB": {"Np": 3.62}}, "list_of_orders_from_another_structure_or_filling": [{"order": "the ground state's order (spins opposed in half of the Np–Np pairs at 3.67 Å, 2/3 at 3.87 Å and half at 5.79 Å)", "energy_meV_per_magnetic_atom": -145}, {"order": "spins opposed in half of the Np–Np pairs at 3.67 Å, 1/3 at 3.87 Å and none at 5.79 Å", "energy_meV_per_magnetic_atom": -118}, {"order": "spins opposed in half of the Np–Np pairs at 3.67 Å, 1/3 at 3.87 Å and all at 5.79 Å", "energy_meV_per_magnetic_atom": -117}, {"order": "spins opposed in none of the Np–Np pairs at 3.67 Å, 2/3 at 3.87 Å and all at 5.79 Å", "energy_meV_per_magnetic_atom": -16.3}, {"order": "spins opposed in all of the Np–Np pairs at 3.67 Å, 2/3 at 3.87 Å and none at 5.79 Å", "energy_meV_per_magnetic_atom": -1.8}, {"order": "parallel spins", "energy_meV_per_magnetic_atom": 0}]}, "measured": ["The measured magnetic order is antiferromagnetic, at low temperature (Smith and Hill, Physica Status Solidi (b), 1974).", "A real order can be non-collinear, or repeat over a longer distance than any of the few arrangements that are calculated."], "ground_state": {"method": "r²SCAN", "program": "dft", "energy_above_hull_meV_per_atom": 0}, "notes_on_the_results": {"notes": ["By their coarse meshes of k-points, the list's energies can be several meV off.", "Spins are opposed in half of the Np–Np pairs at 3.69 Å and in half at 3.84 Å.", "This is the lowest state found from nine collinear starts. The list's distances and energies, per Np, are from rougher runs with fewer k-points, on the structure to which parallel spins first relaxed. With the two compared states relaxed and with the full k-points, this state lies 13.6 meV per Np below parallel spins. The list leaves out further states, from +29 up.", "Parallel spins gain 139 meV per Np by a distortion that changes the crystal's symmetry, to which an opposed order led, and the comparison allows for that. Much of that gain may come from another filling of the f orbitals, and not from the atoms' moves.", "In its magnetic order, a distortion strains the crystal by up to 0.2% and shifts atoms by up to 0.03 Å, which is averaged out in the structure that is given.", "The list is from before parallel spins gained 139 meV per Np, so its differences hold much of that gain, and aren't couplings of the spins.", "Spin–orbit coupling takes the ground state's density of states at the Fermi level from 0.71 to 0.87 per eV per atom. So large a change may come from a sharp peak, and is then unreliable."]}}